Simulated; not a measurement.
{"formula": "CePd2Ge2", "space_group": "I4/mmm", "property": "phonon-limited electrical resistivity", "method": {"name": "An attempt at harmonic phonons and their coupling to each spin's electrons by linear response in PBEsol, without spin–orbit coupling, and then at the Boltzmann equation with the spins held as they came out, whose result our own script scales to the converged plasma energies", "program": "dft"}, "notes": ["Magnons and disorder of the spins are left out. They add to the resistivity and mix the two spins' currents, the more so the nearer the ordering temperature is, which isn't calculated here. PBEsol treats the f electrons of Ce as ordinary band electrons, which is wrong where they are nearly localised. Spin–orbit coupling, which mixes the spins, is left out too, and may matter with Ce.", "These numbers are for spins that are held in order, which can itself make directions differ. If the real crystal orders only below 300 K, or not at all, then at 300 K its current isn't polarised, and any disordered moments may scatter more than the phonons do.", "It's in PBEsol since we don't run r²SCAN's linear response on magnets.", "The remaining notes are on the crystal's structure and ground state.", "r²SCAN leaves the 4f electron of trivalent Ce at the Fermi level, which can make an insulator a metal. A partly filled 4f shell has several states in r²SCAN, and a calculation can end in one that is up to 0.1 eV per atom above the lowest.", "r²SCAN can give a metal moments that are too large, or that the real one lacks, and can choose the wrong order."], "caution": "Some of these results are doubtful; see the notes after them.", "values": {"resistivity_300K_microohm_cm": null}, "structure": {"cell": {"a": 4.348, "c": 10.078}, "sites": [["Ce", "2a", 0, 0, 0], ["Pd", "4d", 0, 0.5, 0.25], ["Ge", "4e", 0, 0, 0.3775]], "relaxed_in": "r²SCAN", "starting_structure": "a calculated one from the Materials Project"}, "measured": ["The measured Néel temperature is 5.1 K, by magnetic susceptibility and heat capacity, on a single crystal (Maurya et al., arXiv:1307.5662, 2013)."], "ground_state": {"method": "r²SCAN", "program": "dft", "energy_above_hull_meV_per_atom": 0, "magnetic_order": "antiferromagnetic"}, "notes_on_the_results": {"notes": ["No value is given. PBEsol loses or turns 50% of its moments, so the response would be of another state than the ground state's. Either state may be the real one.", "Its moments change by 100% with the smearing and k-points of the linear response, so they are too fragile for it. The run's numbers follow all the same. They may be far off.", "The DFT code relaxed the crystal again in PBEsol, starting from the ground state's magnetic order, where its volume is 4.3% smaller and its cell's proportions change by 3%. The moments within its atoms' spheres are 50% below the ground state's. Linear response gave its harmonic phonons and their coupling to each spin's electrons, on a mesh that stands for a supercell 12 Å wide.", "With the spins held as they came out, the Boltzmann equation gives a perfect crystal 46.4 μΩ cm from phonons at 300 K, as the inverse of its mean conductivity. It is 73.2 in the plane of a and b, and 26.8 along c. The mean free path, weighted by the current, is 3.74 nm.", "Carriers, in PBEsol: those of each spin have a plasma energy of 1.94 eV and 0.70 states per eV per atom, with λ = 0.27 and λ_tr = 0.38. λ_tr counts each collision by how much it turns the current.", "The two spins conduct alike along every direction, so the current isn't polarised.", "By Drude's formula, the resistivity is scaled from the plasma energies on the Fermi surface's mesh to the converged ones. On half as many points along each axis of that mesh, it differs by up to 16%. For any spin that carries much of the current, the full mesh's density of states is within 3% of the converged one. The phonons' own mesh wasn't refined. At q = (0.25, 0.25, 0.5), q = (0.25, −0.25, 0) and q = (0.25, −0.25, 1) in the reciprocal axes of the cell that is given, where a distortion would double the magnetic cell, the phonons are merely interpolated, so an instability there could be missed.", "The remaining notes are on the crystal's structure and ground state.", "Learned potentials relaxed some other structures of this formula and put them higher, and DFT didn't calculate them, so one may still be lower."], "on_the_method": {"known_error": "It leaves out magnons and disorder of the spins, and in our tests it gave 0.24 to 0.79 times the measured resistivities of seven magnets that are ordered at 300 K, and Fe's current a polarisation of 21%, against 77% measured in a film (arXiv:2412.20531), but no crystal in those tests has f electrons among its bands. Those runs had passed the checks that this one failed."}}, "run_times": {"this_property": ["PBEsol single point (10 atoms, 48 k-points, spin-polarised): 14 s on 4 vCPUs (Intel Xeon).", "PBEsol single point (10 atoms, 576 k-points, spin-polarised): 28 s on 16 vCPUs (Intel Xeon).", "PBEsol relaxation (10 atoms, 192 k-points, spin-polarised, 6 steps): 28 s on 16 vCPUs (Intel Xeon).", "PBEsol DFPT electron–phonon coupling with its ground state and Boltzmann resistivity (10 atoms, 216 k-points, 8-point q-mesh, 4,096-point fine k- and q-mesh, spin-polarised): 8.3 h on 60 vCPUs (Intel Xeon).", "Together these used 498 vCPU-hours."]}}